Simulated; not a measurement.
{"formula": "Ca4ErO(BO3)3", "space_group": "Cm", "property": "refractive index and optical absorption", "method": {"name": "r²SCAN by independent particles, moved to HSE06's gap, without excitons, local fields, phonons or spin–orbit coupling", "program": "our DFT code", "known_error": "We have no test with 4f electrons held in the core, and in our tests on 54 other crystals with direct gaps over 1.2 eV, it missed the refractive index measured below the gap by 3% on average."}, "notes": ["The 4f electrons of Er are held in the core, so every transition from or to them is missing, and the real crystal can absorb light below these onsets.", "The onsets share the error of HSE06's gap. In our tests on 19 crystals other than halides to which it gave over 6 eV, HSE06 missed the measured gap, mostly an edge of absorption, by 0.65 eV on average, and was usually too narrow.", "The remaining notes are on the crystal's structure and ground state.", "Er is calculated as trivalent, with its 4f electrons held in the core, so their moment and levels are left out. Its PAW file is pslibrary's, regenerated with an added f projector that was set by agreement with VASP.", "The gap in r²SCAN is usually too narrow, but the 4f levels that are left out, above all Pr's and Tb's, can really lie inside a wide gap, and make the real one narrower still."], "values": {"refractive_index_at_long_wavelengths": 1.71, "electronic_permittivity": 2.92, "refractive_index_at_589_nm": 1.73, "refractive_index_at_589_nm_by_polarisation": {"at 19° from c": 1.71, "along b": 1.73, "at 30° from a": 1.74}, "birefringence_at_long_wavelengths": 0.031, "birefringence_at_589_nm": 0.031, "abbe_number": 60, "onset_of_direct_absorption_at_1_per_μm_eV": 6.93, "onset_above_band_gap_eV": 0.67, "onset_of_direct_absorption_at_10_per_μm_eV": 7.65, "direct_absorption_at_589_nm_per_μm": 0, "efficiency_of_an_ideal_solar_cell_0.5_μm_thick_by_direct_absorption_percent": 0.0}, "structure": {"cell": {"a": 8.044, "b": 15.951, "c": 3.504, "beta": 101.15}, "sites": [["Ca", "4b", 0, 0.1117, 0], ["Ca", "4b", 0.119, 0.3169, 0.3228], ["Er", "2a", 0.3625, 0, 0.6764], ["B", "2a", 0.7299, 0, 0.3714], ["B", "4b", 0.3074, 0.1934, 0.7531], ["O", "2a", 0.1926, 0, 0.0981], ["O", "2a", 0.5552, 0, 0.2749], ["O", "4b", 0.1478, 0.1735, 0.5567], ["O", "4b", 0.3165, 0.4253, 0.4196], ["O", "4b", 0.3315, 0.2677, 0.9534], ["O", "4b", 0.4421, 0.1394, 0.746]], "relaxed_in": "r²SCAN", "starting_structure": "a calculated one from the Materials Project"}, "ground_state": {"method": "r²SCAN", "program": "our DFT code", "energy_above_hull_meV_per_atom": 6, "magnetic_order_without_4f_moments": "none"}, "notes_on_the_results": {"notes": ["Every transition is moved up by 1.11 eV, which makes the least direct gap 6.25 eV, as in HSE06. That is also its band gap.", "The transition across r²SCAN's least direct gap, at Γ, is weak: its Kane energy 2|p|²/m is 0.06 eV, as a mean over polarisations. The first transition at that point whose mean Kane energy is 1 eV or more lies 0.78 eV higher.", "Direct absorption that is under 1 per μm, but can still matter in a thick piece, begins at the least direct gap of 6.25 eV.", "Some polarisation reaches 1 per μm at 6.88 eV, and at 7.00 eV all of them do, a spread of 0.11 eV. The first polarisation lies at 32° from c and the last at 7° from a, 77° apart.", "Up to 13 eV, the mean ε₂, smoothed by 0.1 eV, has peaks of 4.1 at 9.8 eV and 3.7 at 11.8 eV."]}, "run_times": {"this_property": ["Our DFT code, HSE06 single point with band energies (18 atoms, 24 k-points, bands at 3 k-points): 75 s on 16 vCPUs (Intel Xeon).", "Our DFT code, r²SCAN single point with independent-particle optics (18 atoms, 81 k-points, 135 bands, k·p interpolation between the k-points): 3.1 min on 4 vCPUs (Intel Xeon).", "Our DFT code, r²SCAN single point with independent-particle optics (18 atoms, 81 k-points, 1 k-point for the optics, 58 empty bands): 85 s on 4 vCPUs (Intel Xeon).", "Together these used 38 vCPU-minutes."]}}